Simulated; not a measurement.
{"subject": "Segregation of B as an interstitial to the coincidence interface of C54 TiSi2(001) with two sheets of graphene", "series": ["Guests as interstitials at the coincidence interface of C54 TiSi2(001) with two sheets of graphene, in which the guest changes", "B as an interstitial at the interfaces of TiSi2 (C54), in which the other material or the faces that meet changes"], "method": "Plane-wave PAW r²SCAN+rVV10, at a cutoff of 390 eV, with no spin–orbit coupling, zero-point energy or entropy. The periodic cell has 111 sites and one guest for every 0.59 nm² of the interface, 8.2 Å from its images. Its size is fixed, and its second interface, whose atoms are held, is 16.0 Å away across the TiSi2. The learned potential PET-MAD proposed forms at the interface from 66 starts. r²SCAN+rVV10 relaxed 8 of those forms, mostly the likeliest to be lowest. The perfect crystal, in a cell of 96 sites, was searched likewise. The potential also started the guest on the host's sites, with that atom pushed into a hole or onto the face, and in further holes. Forms that DFT found lower from those are included. Throughout, the perfect crystal included, the guest is an added atom. It may prefer another sort of site, which isn't compared here. A guest beside a vacancy wasn't tried, and a large one may lie lower there. Nor was it tried on the sites of the C or inside that, where it may lie lower. Relaxations ran to 0.015 eV/Å, looser than the program's default, on 6 k-points with a Gaussian smearing of 0.25 eV. Each energy is a single point on 41 k-points, at a smearing of 0.15 eV, with a search for lower electronic states, extrapolated to no smearing. In those the program solves a few k-points and interpolates to the rest, which isn't its default, and the search's trials take a coarser mesh. The other cells' meshes are about as dense. The other methods are such single points on r²SCAN+rVV10's lowest structures, scaled to their own volume of TiSi2: rev-vdW-DF2 (390 eV, lengths × 1.0059) and RPBE+D4 (390 eV, lengths × 0.9936). Neighbours are an element's atoms up to 1.25 times as far as its nearest. A segregation energy is a form's energy less that of the guest's lowest form in the perfect crystal, so a negative one means that the interface binds it. Whether the guest would dissolve or precipitate isn't tested.", "known_errors": "In our tests on 6 cases at interfaces, twice the area moved the lowest segregation energy by 0.04 eV on average (8% of the mean size, and at most 0.11 eV), and the change in the work of separation by 0.07 eV on average (8% of the mean size, and at most 0.18 eV). Harder searches on other potentials found a form over 0.05 eV lower, in the bulk or at the interface, in none of 20 random cases, and on the faces in 4 of 20. None of those tests had a compound wire or SiO2. An added guest in a conducting compound has many forms. ", "lab_check": "Too few measurements could be compared to pass or fail our segregation energies at interfaces. Against the only one, a loosely measured enthalpy at Al's interface with Al₂O₃, r²SCAN bound the guest too weakly, by 57% of the measured size.", "clean_interface": {"method": "r²SCAN+rVV10", "surface_cells_of_wire_and_partner": [1, 4], "angle_between_their_shortest_lattice_vectors_deg": 0.1, "wire_strain_percent": 0, "partner_principal_strains_percent": [-2.8, -3.4], "wire_thickness_A": 16.0, "partner_thickness_A": 6.6, "wire_atoms_in_a_full_layer": 9, "wire_atoms_added_at_the_interface": 0, "wires_outer_layers": [{"atoms": 1, "spacing_from_the_partners_first_layer_A": 2.15}, {"atoms": 8, "spacing_from_the_partners_first_layer_A": 3.26}], "pairs_across_the_interface": {"Si-C": {"shortest_A": 3.19}, "Ti-C": {"shortest_A": 2.44, "within_2.83_A": {"pairs_per_nm2": 10.2, "mean_A": 2.48}}}, "work_of_parting_one_layer_within_the_wire_J_m2": 3.76, "found_by": "learned potentials' searches over translations and the number of the wire's formula units, with the lowest forms relaxed in r²SCAN+rVV10. The orientation and termination were chosen, and the interface was kept sharp.", "antisites": "The clean interface already has Si on a site of the crystal's Ti (2.0 Å from the plane). Sites here are named by their atoms in the clean cell. So a guest or vacancy in such an atom's place is really on the other sublattice, and its binding includes that antisite's removal, while the other element in its place restores the crystal's order."}, "in_the_perfect_crystal": [{"form": "interstitial", "r²SCAN+rVV10": {"nearest_site_of_the_clean_cell_A": 1.67, "guest_to_neighbours_A": {"Si": [2.0, 2.0, 2.03, 2.03], "Ti": [2.48, 2.48, 2.61, 2.62, 3.05]}, "guest_Voronoi_volume_A3": 9.3, "largest_move_of_the_host_A": 0.32, "guest_Bader_charge_e": -2.36}}], "at_the_interface": [{"form": "interstitial, 2.6 Å from the plane", "such_places_per_nm2": 1.7, "r²SCAN+rVV10": {"nearest_site_of_the_clean_cell_A": 1.7, "guest_to_neighbours_A": {"Si": [1.99, 2.0, 2.05, 2.06], "Ti": [2.26, 2.49, 2.75]}, "guest_Voronoi_volume_A3": 9.5, "largest_move_of_the_host_A": 0.34, "guest_Bader_charge_e": -2.29, "segregation_energy_eV": -0.22}}, {"form": "interstitial, 2.6 Å from the plane", "such_places_per_nm2": 1.7, "r²SCAN+rVV10": {"nearest_site_of_the_clean_cell_A": 1.7, "guest_to_neighbours_A": {"Si": [1.97, 2.0, 2.03, 2.04], "Ti": [2.31, 2.53, 2.59]}, "guest_Voronoi_volume_A3": 9.3, "largest_move_of_the_host_A": 0.34, "guest_Bader_charge_e": -2.38, "segregation_energy_eV": 0.03}}, {"form": "interstitial, 2.4 Å from the plane", "such_places_per_nm2": 1.7, "r²SCAN+rVV10": {"nearest_site_of_the_clean_cell_A": 1.58, "guest_to_neighbours_A": {"Si": [1.99, 2.13, 2.17, 2.18], "Ti": [2.38, 2.61, 2.66]}, "guest_Voronoi_volume_A3": 11.8, "largest_move_of_the_host_A": 0.44, "guest_Bader_charge_e": -1.68, "segregation_energy_eV": 0.04}}, {"form": "interstitial, 1.3 Å from the plane", "such_places_per_nm2": 1.7, "r²SCAN+rVV10": {"nearest_site_of_the_clean_cell_A": 0.87, "guest_to_neighbours_A": {"Si": [1.92, 1.93], "Ti": [2.24, 2.34, 2.37]}, "guest_Voronoi_volume_A3": 12.8, "largest_move_of_the_host_A": 1.13, "guest_Bader_charge_e": -2.02, "segregation_energy_eV": 0.11}}, {"form": "interstitial, 1.2 Å from the plane", "such_places_per_nm2": 1.7, "r²SCAN+rVV10": {"nearest_site_of_the_clean_cell_A": 1.58, "guest_to_neighbours_A": {"Si": [1.97, 1.98, 2.03], "Ti": [2.29]}, "guest_Voronoi_volume_A3": 12.6, "largest_move_of_the_host_A": 0.42, "guest_Bader_charge_e": -1.78, "segregation_energy_eV": 0.56}}, {"form": "interstitial, 0.5 Å from the plane", "such_places_per_nm2": 1.7, "r²SCAN+rVV10": {"nearest_site_of_the_clean_cell_A": 1.66, "guest_to_neighbours_A": {"C": [1.65], "Si": [1.92, 1.94]}, "guest_Voronoi_volume_A3": 10.2, "largest_move_of_the_host_A": 0.49, "guest_Bader_charge_e": -1.15, "segregation_energy_eV": 0.65}}], "lowest_form": {"segregation_energy_eV": {"r²SCAN+rVV10": -0.22, "rev-vdW-DF2": -0.27, "RPBE+D4": -0.07}, "agreement": "The methods agree on the sign. In r²SCAN+rVV10, rev-vdW-DF2 and RPBE+D4 the interface binds the guest. They span 0.20 eV, or 74% of the largest."}, "structure": {"about": "The lowest form at the interface, relaxed in r²SCAN+rVV10, in Å, from the guest outwards. The interface is normal to z.", "cell": [[7.103, 4.125, 0.0], [-7.145, 4.125, 0.0], [0.772, -0.391, 22.646]], "atoms": "B 0.00 0.00 0.00; Si -1.20 -0.92 -1.29; Si 1.30 0.66 -1.37; Si 1.31 -0.99 1.22; Si -1.39 0.87 1.25; Ti 1.08 1.76 0.92; Ti -1.18 1.83 -1.20; Ti 1.14 -2.25 -1.09; Si -1.30 -2.40 0.68; Si 3.40 0.32 0.90; Si -1.15 3.23 1.00; Si 0.00 1.19 -3.37; Si 1.08 3.24 -1.21; Si -0.01 -1.59 -3.32; Si -3.54 0.61 -1.23; Si 3.55 -0.84 -1.22; Ti 0.69 -3.32 2.07; Ti -2.39 -0.18 -3.33; Ti 2.38 -0.20 -3.36; Ti 3.57 1.90 -1.04; Ti -3.58 1.96 0.92; C -0.44 0.00 4.37; C 0.75 -0.68 4.28; C -0.45 1.37 4.30; C 0.73 2.05 4.11; C 1.93 0.00 4.24; Si -4.63 -0.29 0.65; C -1.63 -0.69 4.37; C 0.76 -2.06 4.18; C 1.93 1.37 4.14; Si 2.35 2.56 -3.27; Si -2.43 2.54 -3.34; C -1.62 -2.06 4.30; C -0.43 -2.75 4.20; C -1.64 2.06 4.33; C -2.82 -0.01 4.31; Ti -0.02 3.94 -3.34; C 1.95 -2.75 4.11; C 3.13 -0.69 4.25; C -2.82 1.37 4.32; C 0.73 3.43 4.03; Ti 0.00 -0.19 -5.47; C 3.12 2.06 4.16; C 3.14 -2.06 4.21; C -3.99 -0.70 4.16; Si 4.76 1.23 -3.30; Si -4.77 1.22 -3.29; Si 5.86 0.32 -1.25; Si -0.05 2.55 -5.46; Si -2.35 1.21 -5.45; C 4.31 -0.01 4.27; Si 2.40 1.22 -5.45; Si 2.35 -1.59 -5.46; Si -2.41 -1.58 -5.44; Si 0.04 -2.92 -5.45; C 4.30 1.37 4.25; C -5.18 -0.01 4.07; C 5.49 -0.70 4.25; Ti -4.75 -0.19 -5.43; Ti 4.75 -0.18 -5.45; C -0.40 0.10 7.51; C 0.78 0.79 7.47; C -0.40 -1.28 7.50; Si -1.24 0.49 -7.57; C 1.97 0.10 7.45; Si 1.23 -0.87 -7.57; C -1.59 0.79 7.53; C 0.79 -1.96 7.44; C 0.77 2.16 7.45; C 1.98 -1.28 7.44; C 6.68 -0.01 4.13; Ti 1.17 1.87 -7.57; C -1.58 -1.96 7.51; C -1.60 2.16 7.51; Ti -1.18 -2.25 -7.56; C -2.78 0.10 7.50; C -0.42 2.85 7.48; C -2.77 -1.28 7.50; C 3.16 0.79 7.47; C 0.80 -3.34 7.42; C 1.96 2.85 7.42; Si -1.18 3.26 -7.57; C 3.17 -1.96 7.45; Si 3.52 0.49 -7.56; C 3.15 2.16 7.45; Si -3.53 -0.86 -7.56; C -3.97 0.79 7.44; Ti -3.58 1.87 -7.57; C 4.35 0.10 7.50; C 4.35 -1.28 7.49; C -5.15 0.10 7.40; C 5.53 0.79 7.50; Si -5.98 0.49 -7.56; Si 1.17 0.48 -9.68; Si -1.17 -0.86 -9.69; Ti -1.20 1.88 -9.73; C 6.72 0.10 7.46; Ti 1.19 -2.25 -9.72; Si 1.18 3.27 -9.68; Si -3.59 0.48 -9.69; Si 3.58 -0.85 -9.68; Ti 3.55 1.88 -9.73; Si 0.89 0.75 10.86; Ti -1.61 -0.58 10.81; Si 0.67 -1.92 10.86; Si -1.75 2.21 10.86; Ti 3.15 -0.58 10.81; Si 5.91 0.48 -9.68; Ti 0.74 3.55 10.81; Si 3.01 2.22 10.86; Si -3.88 0.76 10.85; Si 5.63 0.75 10.86"}, "run_times": ["r²SCAN+rVV10 stresses of the perfect crystal, for its lattice, in the DFT code (6 atoms): 131 s on 16 vCPUs (AMD EPYC).", "relaxations with the learned potential PET-MAD, which propose the guest's sites, 2 runs (96 to 111 atoms): 117 to 501 s each on 16 vCPUs (AMD EPYC).", "r²SCAN+rVV10 relaxation, 16 runs (96 to 112 atoms): 55 to 249 s each on 8 vCPUs (AMD EPYC, Intel Xeon).", "r²SCAN+rVV10 single point, with a search for lower electronic states, in the DFT code, 9 runs (96 to 112 atoms): 259 to 865 s each on 8 vCPUs (AMD EPYC, Intel Xeon).", "rev-vdW-DF2 stresses of the perfect crystal, for its lattice, in the DFT code (6 atoms): 64 s on 16 vCPUs (AMD EPYC).", "rev-vdW-DF2 single point, with a search for lower electronic states, in the DFT code, 4 runs (96 to 112 atoms): 219 to 396 s each on 8 vCPUs (AMD EPYC, Intel Xeon).", "RPBE+D4 stresses of the perfect crystal, for its lattice, in the DFT code (6 atoms): 67 s on 16 vCPUs (AMD EPYC).", "RPBE+D4 single point, with a search for lower electronic states, in the DFT code, 4 runs (96 to 112 atoms): 177 to 292 s each on 8 vCPUs (AMD EPYC, Intel Xeon)."]}